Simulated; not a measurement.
{"formula": "SrCaZn2F8", "space_group": "I-4", "property": "phonon spectrum", "method": {"name": "harmonic phonons by finite displacements in r²SCAN", "program": "The DFT code for the forces and phonopy 4.13 for the interpolation, with our own scripts for the force constants and sums", "known_error": "In our tests of r²SCAN on insulators without moments, the highest optical frequency at Γ, without any longitudinal shift, was typically 1.3% from the measured one (91 crystals) and the entropy at 298 K 1.2% (62), with nine in ten within about 6 and 4%, but one soft polar mode was 30% too low."}, "notes": ["The force constants are from frozen waves at 4 distinct wavevectors, on a superlattice that is at least 10 Å across.", "The LO–TO splitting is from Born charges and ε∞ found by perturbation theory with r²SCAN.", "The optical frequencies at Γ are without the shift of the longitudinal modes.", "The sums over the modes are given whether or not the crystal survives to each temperature, and leave out anharmonicity and thermal expansion.", "An instability between the calculated wavevectors could be missed, as could a weak one to a uniform strain.", "The Debye temperature is that of a Debye spectrum with the same mean frequency, and can lie far from the usual one, which rests on the sound waves.", "The dispersion's lines are in the reciprocal axes of the conventional cell, and run from Γ up to the wave that doubles the primitive cell. A point with * is interpolated, which is least sure for the lowest branches, and can make a real mode imaginary. At ζ = 0 the longitudinal modes have their shift for that direction.", "Wavevectors q are in the reciprocal axes of the conventional cell.", "The remaining notes are on the crystal's structure and ground state.", "The gap of a halide in r²SCAN is typically 25 to 35% too narrow, by our tests."], "values": {"has_imaginary_modes": false, "highest_frequency_cm-1": 512, "optical_frequencies_at_gamma_cm-1": [74, 75, 75, 94, 116, 116, 130, 156, 156, 173, 176, 197, 197, 199, 210, 232, 232, 249, 259, 259, 288, 288, 293, 300, 343, 402, 421, 421, 426, 452, 452, 467, 479], "highest_longitudinal_frequency_at_gamma_cm-1": 512, "frequencies_at_zone_boundary_cm-1": {"q = (1/2, 0, 1/2)": [34, 57, 78, 93, 96, 109, 116, 116, 131, 139, 148, 150, 156, 161, 187, 200, 210, 220, 229, 240, 246, 259, 272, 286, 289, 299, 317, 333, 397, 413, 429, 443, 457, 479, 484, 496], "q = (0, 0, 1)": [45, 45, 66, 66, 76, 89, 108, 108, 136, 136, 140, 152, 165, 172, 172, 174, 197, 225, 245, 251, 251, 260, 260, 264, 297, 297, 353, 357, 422, 422, 449, 450, 453, 453, 476, 478], "q = (1/2, 1/2, 0)": [70, 73, 76, 86, 100, 101, 106, 111, 120, 121, 130, 140, 152, 162, 174, 195, 225, 244, 248, 248, 262, 271, 284, 289, 292, 299, 303, 307, 405, 411, 426, 433, 464, 470, 484, 485]}, "dispersion_cm-1": {"(ζ, 0, 0)": {"ζ = 0": [0, 0, 0, 74, 75, 94, 109, 116, 128, 130, 156, 157, 173, 176, 197, 199, 199, 210, 232, 233, 249, 259, 287, 288, 293, 300, 314, 343, 402, 421, 426, 451, 452, 467, 479, 512], "ζ = 1/2*": [35, 59, 70, 89, 105, 107, 111, 127, 134, 136, 140, 143, 158, 169, 190, 201, 208, 216, 227, 243, 245, 264, 268, 282, 296, 300, 313, 334, 396, 413, 429, 443, 457, 478, 484, 498], "ζ = 1": [45, 45, 66, 66, 76, 89, 108, 108, 136, 136, 140, 152, 165, 172, 172, 174, 197, 225, 245, 251, 251, 260, 260, 264, 297, 297, 353, 357, 422, 422, 449, 450, 453, 453, 476, 478]}, "(ζ, ζ, 0)": {"ζ = 0": [0, 0, 0, 74, 75, 94, 109, 116, 128, 130, 156, 157, 173, 176, 197, 199, 199, 210, 232, 233, 249, 259, 287, 288, 293, 300, 314, 343, 402, 421, 426, 451, 452, 467, 479, 512], "ζ = 1/4*": [45, 52, 75, 80, 90, 106, 107, 120, 123, 140, 147, 149, 157, 161, 177, 206, 212, 219, 233, 251, 256, 266, 279, 284, 290, 296, 307, 330, 407, 413, 431, 434, 454, 477, 481, 503], "ζ = 1/2": [70, 73, 76, 86, 100, 101, 106, 111, 120, 121, 130, 140, 152, 162, 174, 195, 225, 244, 248, 248, 262, 271, 284, 289, 292, 299, 303, 307, 405, 411, 426, 433, 464, 470, 484, 485]}, "(0, 0, ζ)": {"ζ = 0": [0, 0, 0, 74, 75, 75, 114, 116, 116, 130, 156, 156, 176, 189, 197, 197, 207, 210, 232, 232, 250, 259, 259, 288, 288, 298, 343, 364, 421, 421, 426, 452, 452, 467, 472, 479], "ζ = 1/2*": [33, 33, 67, 67, 67, 78, 109, 117, 117, 143, 143, 149, 173, 183, 183, 183, 203, 222, 238, 243, 243, 259, 259, 286, 293, 293, 348, 362, 421, 421, 433, 453, 453, 464, 471, 480], "ζ = 1": [45, 45, 66, 66, 76, 89, 108, 108, 136, 136, 140, 152, 165, 172, 172, 174, 197, 225, 245, 251, 251, 260, 260, 264, 297, 297, 353, 357, 422, 422, 449, 450, 453, 453, 476, 478]}}, "density_of_states": {"bin_width_cm-1": 40, "percent_of_modes": [1, 8, 13, 14, 8, 9, 12, 10, 3, 1, 8, 7, 5]}, "mean_frequency_cm-1": 243, "mean_frequency_by_element_cm-1": {"Sr": 155, "Ca": 223, "Zn": 183, "F": 272}, "debye_temperature_of_the_mean_frequency_K": 467, "widest_gap_cm-1": 29, "branch_groups": [{"branches": 28, "range_cm-1": [0, 364], "kinetic_energy_percent": {"F": 61, "Zn": 18, "Sr": 11, "Ca": 10}}, {"branches": 8, "range_cm-1": [393, 512], "kinetic_energy_percent": {"F": 86, "Zn": 13}}], "zero_point_energy_meV_per_atom": 45.2, "vibrational_free_energy_meV_per_atom": {"50 K": 45, "100 K": 42, "200 K": 28, "298 K": 4, "600 K": -109, "1000 K": -316}, "vibrational_entropy_J_per_K_mol_atoms": {"50 K": 2.6, "100 K": 8.2, "200 K": 19.0, "298 K": 27.1, "600 K": 43.3, "1000 K": 55.8}, "isochoric_heat_capacity_J_per_K_mol_atoms": {"50 K": 5.1, "100 K": 11.7, "200 K": 19.0, "298 K": 21.8, "600 K": 24.1, "1000 K": 24.6}, "isochoric_specific_heat_at_298_K_J_per_g_K": 0.636, "mean_on_site_force_constant_N_per_m": {"Sr": 155, "Ca": 132, "Zn": 197, "F": 103}, "rms_displacement_along_one_axis_at_298_K_Å": {"Sr": 0.096, "Ca": 0.1, "Zn": 0.113, "F": 0.137}, "rms_displacement_along_one_axis_at_0_K_Å": {"Sr": 0.041, "Ca": 0.049, "Zn": 0.047, "F": 0.069}, "rms_displacement_by_axis_at_298_K_Å": {"Sr": {"c": 0.089, "perpendicular to c": 0.1}, "Ca": {"c": 0.093, "perpendicular to c": 0.104}, "Zn": {"c": 0.134, "perpendicular to c": 0.101}, "F": {"c": 0.129, "perpendicular to c": 0.141}}}, "structure": {"cell": {"a": 5.352, "c": 11.311}, "sites": [["Sr", "2a", 0, 0, 0], ["Ca", "2c", 0, 0.5, 0.25], ["Zn", "2b", 0, 0, 0.5], ["Zn", "2d", 0, 0.5, 0.75], ["F", "8g", 0.1619, 0.258, 0.4096], ["F", "8g", 0.1804, 0.756, 0.8332]], "relaxed_in": "r²SCAN", "starting_structure": "a calculated one from the Alexandria database"}, "ground_state": {"method": "r²SCAN", "program": "dft", "energy_above_hull_meV_per_atom": 20, "magnetic_order": "none"}, "notes_on_the_results": {"notes": ["The zone's boundary is listed only where a wave doubles the cell. The softest mode there has 45% of its kinetic energy on F, 37% on Zn and 11% on Sr. F moves furthest."]}, "run_times": {"this_property": ["r²SCAN single point, 85 runs: from 13 s (12 atoms, 72 k-points) to 36 s (24 atoms, 36 k-points) on 4 vCPUs (AMD EPYC), summing to 35 min.", "r²SCAN DFPT permittivity and Born charges with their ground state (12 atoms, 75 k-points, further k-points of its own for the field's response): 9 s on 16 vCPUs (AMD EPYC).", "phonopy, phonon spectrum and thermal properties from given force constants (12 atoms): 14 s on 4 vCPUs (Intel Xeon).", "phonopy, phonon density of states from given force constants (12 atoms): 7 s on 4 vCPUs (Intel Xeon).", "phonopy, phonon dispersion from given force constants (12 atoms): 2 s on 4 vCPUs (Intel Xeon).", "Together these used 2.4 vCPU-hours."]}}